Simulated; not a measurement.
{"formula": "Cs2TaSeBr5", "space_group": "I4mm", "property": "relaxed structure and formation energy", "method": {"name": "r²SCAN+rVV10", "program": "dft"}, "notes": ["A learned potential took the relaxation's first steps, and DFT finished it. No distortion of lower symmetry was looked for, except any that an order of spins or orbitals brings, so the crystal may be unstable against one.", "The values with spin–orbit coupling rest on a further run, with no atom moved. All the others leave it out.", "The hull is built from a list of measured and predicted phases of these elements, in the same method. Most of those were relaxed by a learned potential and then loosely by DFT, which in a few left the potential's cell as it was.", "In our tests the cohesive energies of 22 transition metals missed by 0.4 eV per atom on average, and a compound carries its elements' errors in proportion.", "A label such as Br1 counts that element's sites, in the structure's order.", "Our list of phases has no other structure of this formula, so none was compared.", "The gap of a halide in r²SCAN+rVV10 is typically 25 to 35% too narrow, by our tests."], "values": {"formation_energy_eV_per_atom": -1.533, "energy_above_hull_meV_per_atom": 0, "cohesive_energy_eV_per_atom": 3.76, "band_gap_eV": 1.86, "gap_is_direct": false, "least_direct_gap_eV": 1.93, "density_g_per_cm3": 5.06, "volume_Å3_per_atom": 33.72, "magnetic_order": "none", "formation_energy_with_spin_orbit_eV_per_atom": -1.531, "band_gap_with_spin_orbit_eV": 1.78, "least_direct_gap_with_spin_orbit_eV": 1.84, "dimensions_of_bonding": 3, "is_polar": true, "nearest_neighbours_Å": {"Ta–Se": 2.33, "Ta–Br": 2.57, "Cs–Se": 3.74}, "neighbours": {"Cs": "2 Se at 3.74 Å and 10 Br (2 at 3.75, 4 at 3.78 and 4 at 3.80 Å) [CsSe₂Br₁₀ cuboctahedron]", "Ta": "1 Se at 2.33 Å and 5 Br (4 at 2.57 and 1 at 2.77 Å) [TaSeBr₅ octahedron, uneven bonds, angles 84 to 96°]", "Se": "1 Ta at 2.33 Å and 4 Cs at 3.74 Å", "Br1": "1 Ta at 2.77 Å and 4 Cs at 3.75 Å", "Br2": "1 Ta at 2.57 Å and 4 Cs (2 at 3.78 and 2 at 3.80 Å)"}, "lowest_mixture_of_other_formulas": [{"formula": "CsTaBr6", "space_group": "C2/c", "share_of_atoms": 0.533, "formation_energy_eV_per_atom": -1.37, "structure_is_by_analogy": true}, {"formula": "CsBr", "space_group": "Pm-3m", "share_of_atoms": 0.311, "formation_energy_eV_per_atom": -2.06, "structure_is_from": "the Materials Project"}, {"formula": "TaSe3", "space_group": "P2_1/m", "share_of_atoms": 0.089, "formation_energy_eV_per_atom": -0.762, "structure_is_from": "the Materials Project"}, {"formula": "TaSe2", "space_group": "P6_3/mmc", "share_of_atoms": 0.067, "formation_energy_eV_per_atom": -0.938, "structure_is_from": "the Materials Project"}], "energy_above_that_mixture_meV_per_atom": -31}, "structure": {"cell": {"a": 7.479, "c": 10.85}, "sites": [["Cs", "4b", 0, 0.5, 0], ["Ta", "2a", 0, 0, 0.226], ["Se", "2a", 0, 0, 0.0114], ["Br", "2a", 0, 0, 0.4812], ["Br", "8c", 0.2412, 0.2412, 0.2513]], "relaxed_in": "r²SCAN+rVV10", "before_relaxation": {"source": "a guess, made by putting other elements into another crystal's structure, and relaxing or resizing it with learned potentials", "space_group": "I4mm", "cell": {"a": 7.569, "c": 10.989}, "sites": [["Cs", "4b", 0, 0.5, 0], ["Ta", "2a", 0, 0, 0.2248], ["Se", "2a", 0, 0, 0.0123], ["Br", "2a", 0, 0, 0.4785], ["Br", "8c", 0.2382, 0.2382, 0.2501]]}}, "notes_on_the_results": {"notes": ["The formation energy is relative to bcc Cs, bcc Ta, trigonal Se and solid Br₂.", "The relaxed crystal is itself among the listed phases, one built by analogy with a form of Cs₂NbSeBr₅.", "No moments survive from a start with parallel spins.", "The band gap is indirect, from Γ to the zone-boundary point k = (0, 0, 1). The least direct gap lies at Γ. Here k is in the reciprocal axes of the conventional cell."], "on_the_method": {"known_error": "On compounds with a large volume per atom in our tests, it missed measured formation enthalpies by 0.06 eV per atom and volumes by 1.7% on average. Its competing phases and elements may have used any of our builds. Put on one zero, their energies agreed within 0.13 meV per atom in nine of ten, but about one magnetic run in fifty ended in another state."}}, "run_times": {"relaxation_and_ground_state": ["The learned potential PET-MAD, first guess at the structure, which DFT may not use (9 atoms): 17 s on 4 vCPUs (AMD EPYC).", "r²SCAN+rVV10 single point, 3 runs (9 atoms): from 13 s (5×5×5 k-mesh) to 20 s (3×3×3 k-mesh, spin-polarised) on 4 vCPUs (Intel Xeon), summing to 46 s.", "r²SCAN+rVV10 relaxation (9 atoms, 3×3×3 k-mesh, 7 steps): 16 s on 4 vCPUs (Intel Xeon).", "r²SCAN+rVV10 single point with band energies, 2 runs (9 atoms, 3×3×3 k-mesh): 10 s (bands at 6 k-points) and 27 s (bands at 43 k-points) on 4 vCPUs (Intel Xeon).", "r²SCAN+rVV10+SOC single point with band energies (9 atoms, 3×3×3 k-mesh, bands at 9 k-points): 8 s on 16 vCPUs (Intel Xeon).", "Together these used 9.9 vCPU-minutes."]}}